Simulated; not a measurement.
{"formula": "Ca2MgZn2", "space_group": "C2/c", "property": "optical response and colour of a metal", "method": {"name": "r²SCAN", "program": "dft", "known_error": "In our tests on 21 metals, its reflectance near 633 nm missed the measured one by 4 percentage points in the median, but by 19 to 28 in copper, TiN and AuAl₂, and in an earlier test by 38 in VN."}, "notes": ["The spectrum is that of independent particles, without local fields or spin–orbit coupling. The free electrons' damping isn't calculated, but taken as 0.1 eV. The transitions between bands are smeared by 0.1 eV, and their lifetimes, which would smooth peaks and dips, are left out.", "A reflectance is a flat surface's at normal incidence, and the colour is that of its mirror reflection in daylight. They and ε are means over polarisations. The film is free-standing and has that mean ε, and the sunlight is AM1.5G. The sphere is far smaller than the wavelength, and a value for a range is a mean over photon energy.", "The lowest plasmon is taken as the first energy at which ε₁ rises through zero with an ε₂ under 2, or under 5 if that zero is sharp. The strongest peak of energy loss can lie far higher. Over 8 eV ε₁ often grazes zero, so the plasmon can be many eV wide, and another zero could have counted. Its energy hasn't been tested against measurement."], "structure": {"cell": {"a": 10.352, "b": 5.962, "c": 8.381, "beta": 103.51}, "sites": [["Ca", "8f", 0.1476, 0.1457, 0.1468], ["Mg", "4e", 0, 0.6348, 0.25], ["Zn", "8f", 0.1434, 0.3504, 0.4998]], "relaxed_in": "r²SCAN", "starting_structure": "a calculated one from the Alexandria database"}, "values": {"unscreened_plasma_energy_of_free_electrons_eV": 4.07, "least_unscreened_plasma_energy_over_polarisations_eV": 3.35, "polarisation_of_plasmon_and_onset": "in the direction in which the crystal conducts best", "lowest_plasmon_eV": 10.6, "interband_onset_eV": null, "reflectance_percent": {"450 nm": 73, "550 nm": 80, "633 nm": 81, "650 nm": 81}, "permittivity_at_633_nm": {"ε1": -15, "ε2": 7.5}, "interband_ε2": {"0.5 eV": 113, "0.75 eV": 69, "1 eV": 40, "1.25 eV": 24, "1.5 eV": 15, "2 eV": 6.8, "3 eV": 2.7, "5 eV": 3.8}, "plasmonic_quality_−ε1/ε2_at_633_nm": 2.1, "colour_CIELAB": {"L*": 92, "a*": -2, "b*": 6, "C*": 6}, "sunlight_absorbed_by_an_opaque_piece_percent": 21, "daylight_through_a_10_nm_film_percent": 46, "width_of_hyperbolic_range_eV": 0.0, "absorption_of_a_small_sphere_in_water_um2_per_um3": {"400 to 700 nm": 37, "700 to 1350 nm": 2.8}, "mean_interband_ε2_from_800_to_2500_nm": 47}, "ground_state": {"method": "r²SCAN", "program": "dft", "energy_above_hull_meV_per_atom": 9, "magnetic_order": "none"}, "notes_on_the_results": {"notes": ["The free electrons' plasma energy is 4.07 eV (4.6 at 21° from a, 4.1 at 35° from c and 3.4 along b). The plasmon is given for light polarised in the direction in which the crystal conducts best. With the transitions between bands, the lowest plasmon lies at 10.60 eV, where that polarisation's ε₁ rises through zero and ε₂, with the free electrons' part, is 0.33.", "Up to 8 eV, the mean ε₂ of the transitions between bands has local peaks of 4.1 at 3.4 eV and 3.9 at 5.4 eV. For light polarised in the direction in which the crystal conducts best, the ε₂ of the transitions between bands is already over 1 at 0.3 eV, the lowest energy that is looked at, so no onset is given. A clear window, in which it stays under 1 just above the plasmon, is looked for only where the plasmon lies under 5 eV.", "At 633 nm, depending on the polarisation, the reflectance runs from 78 to 86%, a contrast of 8 points.", "Between 0.5 and 5 eV, a small sphere of it in water absorbs with its most prominent peak at 3.64 eV, where its cross-section for each volume is 117 μm² per μm³ and ε is −2.8 + 2.2i for the polarisation that absorbs most. The sphere's plasmon needs ε₁ near −3.5 and a small ε₂."]}, "run_times": {"this_property": ["r²SCAN single point with independent-particle optics (10 atoms, 240 k-points, 146 bands, k·p interpolation between the k-points): 52 s on 16 vCPUs (Intel Xeon)."]}}